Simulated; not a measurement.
{"formula": "Na5ICl4", "space_group": "I4/m", "property": "electric field gradients and quadrupole couplings", "method": {"name": "r²SCAN+rVV10", "program": "dft", "known_error": "In our tests on 74 crystals, 83 quadrupole couplings of various elements lay typically 10% from the measured ones, and within 25% four times in five, though small ones can be far off."}, "notes": ["The gradients are for atoms at rest. Vzz is the tensor's principal value of largest size. A coupling is the size of eQVzz/h, for the isotope's tabulated quadrupole moment Q (Stone, IAEA, INDC(NDS)-0833, 2021). A site's number counts its element's sites in the structure's order.", "Spin–orbit coupling is left out, which can move the gradients at and beside I. In our tests it moved some heavy elements' by next to nothing, and Bi's in Bi₂Se₃ by over half.", "The remaining notes are on the crystal's structure and ground state.", "The gap of a halide in r²SCAN+rVV10 is typically 25 to 35% too narrow, by our tests.", "With spin–orbit coupling a gap in r²SCAN+rVV10 is usually too narrow, so it needn't be nearer the real one than the gap without."], "caution": "Some of these results are doubtful; see the notes after them.", "values": {"sites": {"Na1": {"Vzz_1e21_V_per_m2": -0.74, "asymmetry": 0.0, "isotope": "23Na", "quadrupole_coupling_size_MHz": 1.86, "highest_NQR_line_MHz": 0.928}, "Na2": {"Vzz_1e21_V_per_m2": -0.37, "asymmetry": 0.65, "isotope": "23Na", "quadrupole_coupling_size_MHz": 0.923, "highest_NQR_line_MHz": 0.493}, "I": {"Vzz_1e21_V_per_m2": 0.36, "asymmetry": 0.0, "isotope": "127I", "quadrupole_coupling_size_MHz": 5.96, "highest_NQR_line_MHz": 1.79}, "Cl": {"Vzz_1e21_V_per_m2": -0.65, "asymmetry": 0.98, "isotope": "35Cl", "quadrupole_coupling_size_MHz": 1.29, "highest_NQR_line_MHz": 0.742}}}, "structure": {"cell": {"a": 9.086, "c": 5.806}, "sites": [["Na", "2a", 0, 0, 0], ["Na", "8h", 0.1813, 0.3895, 0], ["I", "2b", 0, 0, 0.5], ["Cl", "8h", 0.1041, 0.6965, 0]], "relaxed_in": "r²SCAN+rVV10", "starting_structure": "a calculated one from the Alexandria database"}, "ground_state": {"method": "r²SCAN+rVV10", "program": "dft", "energy_above_hull_meV_per_atom": 34, "magnetic_order": "none"}, "notes_on_the_results": {"notes": ["By Löwdin's projections, Cl's p orbital along the axis of Vzz holds 1.93 electrons, and the two across it 1.92 each on average. These counts move charge from anions to cations, so they compare only between sites with like neighbours, and to about 0.03 electron. In our tests an imbalance of under 0.2 electron followed the gradient poorly.", "Where the asymmetry is near 1, Vzz's sign and axis say little."]}, "run_times": {"this_property": ["r²SCAN+rVV10 single point with electric field gradients (10 atoms, 160 k-points): 14 s on 4 vCPUs (Intel Xeon).", "r²SCAN+rVV10 single point (10 atoms, 160 k-points): 25 s on 4 vCPUs (Intel Xeon).", "Together these used 2.6 vCPU-minutes."]}}